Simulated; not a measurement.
{"step": "AlH2(N(CH3)3)* → AlH2* + N(CH3)3*", "face": "Ni(111)", "about": "Part of a network of reactions for the thermal atomic layer deposition of Ni on itself. The slab was cut from the crystal at rev-vdW-DF2's lattice (a = 3.497 Å), and is 6.1 Å thick, with its lowest 50% of atoms held. It's a magnet in rev-vdW-DF2, with up to 0.7 μB on an atom, and the learned potentials that proposed its structures take no spin. In rev-vdW-DF2's tests of this slab with Cl, CO and an adatom, a finer k-mesh than the energies' moved an energy of adsorption by up to 0.01 eV (0.8%), a wider cell (where the site was the same) by 0.007 eV (0.4%), and more held layers by 0.01 eV (0.6%), where the percentages are of those energies' mean size. r²SCAN+rVV10 makes the clean slab a stronger magnet than rev-vdW-DF2 does (0.81 μB an atom against 0.65), and can stand apart on it: counted from CH₄ and H₂, it puts a C atom 0.48 eV higher, against at most 0.13 on the pure metals without spin.", "method": "Plane-wave PAW DFT in our DFT code. rev-vdW-DF2 made the structures and vibrations, from starts that learned potentials proposed, and r²SCAN+rVV10, optB88-vdW and RPBE are single points on those structures. optB88-vdW is close kin to rev-vdW-DF2, so their agreement shows little, and RPBE has no dispersion, so it binds large fragments too weakly. A star marks what is adsorbed. Each fragment is alone in its cell on a clean face, where a film that grows is crowded and rough. Energies are electronic, with no zero-point energy unless they say so. The slab is Ni64, with its lowest 32 atoms held, in a cell of 0.85 nm² by 27.5 Å, with a dipole correction. Its k-mesh is 2×2 shifted for structures and 3×3 shifted for energies, which are extrapolated from a Gaussian smearing of 0.2 eV. Each energy had a search for lower electronic states. rev-vdW-DF2's also tested for a magnet, and the other methods have spin only where it found one. Wavenumbers are with the slab held still, so by the reduced mass the stretch of a bond to one of its atoms is too low, by up to about half where that atom is much the lighter. Reactants and products are each at their lowest found, and apart, from runs that aren't among those timed here. Atoms count as bonded within 1.22 times the sum of their covalent radii plus 0.1 Å, and hollows of different stacking aren't told apart.", "search": "The learned potential PET-MAD began 36 scans and 80 guesses with the bonds half made, and refined the lowest. Another learned potential climbed from 32 copies of the lowest tops. DFT tried 2 of the lowest paths, and a lower one may exist. Moves between sites and conformers are taken to be faster than the step. One calculator jumped between all these structures, which is the likely cause of any warning on its trajectory's energy.", "known_errors": ["Against 15 barriers of small molecules on Ru, Rh, Ir and NiAl, derived from measurements (three are those of functionals that match molecular beams, one of them RPBE), the mean absolute error was 0.41 eV (46% of the mean size) in rev-vdW-DF2, 0.50 (55%) in r²SCAN+rVV10, 0.35 (39%) in optB88-vdW and 0.16 (18%) in RPBE. On average rev-vdW-DF2 put the 7 from the gas 0.56 eV (77%) too low, the 5 splittings on the surface 0.29 eV (31%) too low and the 3 recombinations 0.28 eV (22%) too high. In rev-vdW-DF2, 29 differences between them of over 0.2 eV (0.87 on average) were 58% off, and 86% had the right sign. So rev-vdW-DF2 missed our pass mark (0.2 eV and 25%, with differences under 50% off and 85% right in sign). RPBE met it. Trends between faces are barely tested. No measured case had a halogen, a precursor or a large ligand, or was on Mo or a silicide.", "In all 26 whole reactions that were checked against tabulated enthalpies (of metal halides, carbonyls and RuO₄), all four methods put the way from the gaseous precursor to the film too far uphill, by a mean 1.6 to 1.9 eV a molecule (47% to 57% of the mean size). Their spread doesn't show this error, and how it's shared among the steps is unknown.", "A random 162 steps were searched again on PET-MAD alone, about three times as hard and from another seed. In rev-vdW-DF2 its top was over 0.1 eV lower (about 14% of a typical barrier) in 24, and that much higher in 11. Only 10 of the lower ones were converged saddles that lead to the products, and those were at most 0.5 eV lower.", "As a test of the program alone, VASP made r²SCAN+rVV10 single points on the same structures for 1099 steps of smaller fragments without spin. Its barriers differed from our DFT code's by a mean 0.004 eV (0.6% of their mean size), and by at most 0.03."], "outcome": "On the lowest proposed path DFT couldn't converge this step's saddle, so the barrier is only an estimate, which may be too high or too low. The top is no stationary point: DFT relaxed it with its reacting coordinates held where PET-MAD's path was highest, and with springs on any other bond within the adsorbate that was about to part. Its distances from the slab were held too, as a first relaxation slid away from that point or was otherwise unsound. ", "in_rev-vdW-DF2": {"apart": {"AlH2(N(CH3)3)*": "Al to 3 Ni; H to 1 Ni (×2)", "N(CH3)3*": "N to 1 Ni"}, "at_the_top": {"bonds_to_the_slab_Å": {"Al1–Ni(s)": [2.25, 2.27, 2.57, 2.82], "N6–Ni(s)": [2.29], "H15–Ni(s)": [1.64, 1.78], "H16–Ni(s)": [1.63, 1.76]}, "own_bonds_Å": {"C2–N6": 1.47, "N6–C7": 1.48, "N6–C11": 1.48, "Al1–H15": 1.91, "Al1–H16": 1.9}, "bader_charge_e": 0.45, "bader_charges_e": {"Al1": 1.16, "C2": 0.28, "N6": -0.92, "C7": 0.29, "C11": 0.27}, "work_function_eV": {"clean": 5.33, "with_it": 3.85}, "d_band_centre_of_the_bonded_atoms_when_clean_eV": -1.46, "moment_of_the_cell_μB": {"clean": 41.45, "with_it": 39.81}, "largest_move_of_a_slab_atom_Å": 0.32, "wavenumbers_cm-1": "68 77 80 102 127 192 201 214 286 306 352 355 418 426 460 581 681 788 803 878 974 980 1015 1068 1074 1156 1169 1210 1225 1247 1363 1372 1393 1398 1415 1421 1439 1445 1448 2790 2829 2870 2881 2892 2980 3001 3007 3022"}}, "notes": ["AlH2* has no energy, as it relaxed to AlH* + H*.", "Past the top further bonds part, to give Al* + N(CH3)3* + 2 H*, so the path doesn't end at the equation's products, and any backward rate follows only from detailed balance."], "run_times": ["a search for a fragment's poses with the learned potential PET-MAD (80 atoms): 846 s on 16 vCPUs (AMD EPYC).", "a search for a step's saddles with the learned potential PET-MAD (80 atoms): 5,100 s on 16 vCPUs (Intel Xeon).", "rev-vdW-DF2 search for a saddle and its ends in our DFT code, with the learned potential PET-MAD choosing the steps (80 atoms): 4,734 s on 16 vCPUs (AMD EPYC).", "rev-vdW-DF2 relaxation of a slab in our DFT code (64 atoms): 78 s on 16 vCPUs (AMD EPYC).", "rev-vdW-DF2 single point on a slab in our DFT code, with a search for lower electronic states, 3 runs (64 to 80 atoms): 213 to 412 s each on 16 vCPUs (Intel Xeon).", "r²SCAN+rVV10 single point on a slab in our DFT code, with a search for lower electronic states, 2 runs (64 to 80 atoms): 792 to 1,733 s each on 16 vCPUs (Intel Xeon).", "optB88-vdW single point on a slab in our DFT code, with a search for lower electronic states, 2 runs (64 to 80 atoms): 243 to 494 s each on 16 vCPUs (AMD EPYC, Intel Xeon).", "RPBE single point on a slab in our DFT code, with a search for lower electronic states, 2 runs (64 to 80 atoms): 162 to 299 s each on 16 vCPUs (AMD EPYC, Intel Xeon).", "searches for saddles and their ends with a learned potential, and not DFT (80 atoms): 49 s on one shared H100.", "rev-vdW-DF2 relaxation of a held top in our DFT code, with the learned potential PET-MAD choosing the steps (80 atoms): 272 s on 16 vCPUs (AMD EPYC).", "rev-vdW-DF2 force constants of an adsorbate by finite differences in our DFT code, 3 runs (80 atoms): 682 to 865 s each on 16 vCPUs (AMD EPYC)."]}